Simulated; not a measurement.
{"formula": "LaMnSi2", "space_group": "Cmcm", "property": "magnetic moments under pressure", "method": {"name": "r²SCAN, from cells of slightly less and more volume with the shape and atoms relaxed, at 0 K", "program": "dft", "known_error": "In our tests of r²SCAN on three strongly magnetic metals, the net moment's fall with pressure was within 12% of the measured one in two of them, but three times too small in YFe₂, and in 29 crystals whose d ln m/d ln V was 1 or more, another meta-GGA found no magnetic order in half, and typically differed by a factor of two in the rest."}, "notes": ["The remaining notes are on the crystal's structure and ground state.", "r²SCAN can give a metal moments that are too large, or that the real one lacks, and can choose the wrong order."], "values": {"log_moment_slope_with_log_volume": 0.78, "hydrostatic_bulk_modulus_GPa": 84.7}, "structure": {"cell": {"a": 4.268, "b": 17.694, "c": 4.159}, "sites": [["La", "4c", 0, 0.0995, 0.25], ["Mn", "4c", 0, 0.7508, 0.25], ["Si", "4c", 0, 0.3272, 0.25], ["Si", "4c", 0, 0.4668, 0.25]], "relaxed_in": "r²SCAN", "starting_structure": "a measured one from the Crystallography Open Database"}, "ground_state": {"method": "r²SCAN", "program": "dft", "energy_above_hull_meV_per_atom": 0, "magnetic_order": "antiferromagnetic"}, "notes_on_the_results": {"notes": ["With 2% less and more volume (steps of 0.02 in ln V), and the shape and atoms relaxed, in the same magnetic order, the pressure changes by +1.77 and −1.62 GPa, which is a bulk modulus of 84.7 GPa. Each 1% of volume changes a by 0.33%, b by 0.32% and c by 0.35%.", "The integral of the spin density's size, which is 1.05 μB per atom, changes by −1.58% when squeezed and by +1.53% when stretched, so d ln m/d ln V is 0.78."]}, "run_times": {"this_property": ["r²SCAN relaxation in a fixed cell, 6 runs (16 atoms, 288 k-points, spin-polarised): from 24 s (2 steps) to 43 s (4 steps) on 16 vCPUs (AMD EPYC), summing to 3.2 min."]}}